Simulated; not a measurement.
{"formula": "La2NiPdC", "space_group": "P4/mmm", "property": "electric field gradients and quadrupole couplings", "method": {"name": "r²SCAN", "program": "our DFT code", "known_error": "In our tests on 74 crystals, 83 quadrupole couplings of various elements lay typically 10% from the measured ones, and within 25% four times in five, though small ones can be far off."}, "notes": ["The gradients are for atoms at rest. Vzz is the tensor's principal value of largest size. A coupling is the size of eQVzz/h, for the isotope's tabulated quadrupole moment Q (Stone, IAEA, INDC(NDS)-0833, 2021).", "The gradient at Pd is what is left of large parts that cancel. In our repeats of gradients over 0.3 × 10²¹ V/m² that passed our other checks, our DFT code's and VASP's sizes differed by over a quarter at 3 of 36 sites of Pd and 12 of 55 of Pt.", "The gradient at Ni is less sure than the known error says. In our repeats of gradients over 0.3 × 10²¹ V/m² that passed our other checks, our DFT code's and VASP's sizes differed by over a quarter at 17 of 48 sites of Ni and 12 of 44 of Ir, against 4% of all others."], "caution": "Some of these results are doubtful; see the notes after them.", "structure": {"cell": {"a": 5.325, "c": 3.617}, "sites": [["La", "2e", 0, 0.5, 0.5], ["Ni", "1a", 0, 0, 0], ["Pd", "1c", 0.5, 0.5, 0], ["C", "1b", 0, 0, 0.5]], "relaxed_in": "r²SCAN", "starting_structure": "a calculated one from the Alexandria database"}, "values": {"sites": {"La": {"Vzz_1e21_V_per_m2": -30.1, "asymmetry": 0.22, "Vzz_axis": "at right angles to c (towards a neighbouring C)", "isotope": "139La", "quadrupole_coupling_size_MHz": 150, "highest_NQR_line_MHz": 32.0}, "Ni": {"Vzz_1e21_V_per_m2": -6.39, "asymmetry": 0.0, "isotope": "61Ni", "quadrupole_coupling_size_MHz": 25.0, "highest_NQR_line_MHz": 12.5}, "Pd": {"Vzz_1e21_V_per_m2": -0.66, "asymmetry": 0.0, "isotope": "105Pd", "quadrupole_coupling_size_MHz": 10.6, "highest_NQR_line_MHz": 3.18}, "C": {"Vzz_1e21_V_per_m2": -2.55, "asymmetry": 0.0}}}, "ground_state": {"method": "r²SCAN", "program": "our DFT code", "energy_above_hull_meV_per_atom": 37, "magnetic_order": "none"}, "notes_on_the_results": {"notes": ["At Ni, Pd and C, a coarser mesh of k-points may change the gradient by up to a quarter, or by 0.04 × 10²¹ V/m² where it is small."]}, "run_times": {"this_property": ["Our DFT code, r²SCAN single point with electric field gradients, 2 runs (5 atoms): 20 s (1,782 k-points) and 34 s (3,872 k-points) on 4 vCPUs (AMD EPYC)."]}}